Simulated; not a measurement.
{"material": "amorphous SiO₂/largely crystalline HfO₂ with an oxide layer of 50% Ga and 50% Sc", "family": "dipole layers between amorphous silica and largely crystalline hafnia", "design": {"dopant": "Ga", "codopant": "Sc", "share": 50}, "added_cations_1e14_per_cm2": {"Ga": 3.63, "Sc": 3.63}, "method": "Learned potentials made this structure. NEP89 quenched the two films, and PET-MAD relaxed them, and then, with every mass set to 25 u, melted the middle of the stack at 5000 K, held it at 3200 K for 4.5 ps, cooled it to 1400 K in 9 ps and then to 100 K, and relaxed it. r²SCAN at 500 eV (PAW, Γ point, dipole correction) then relaxed it for up to 12 steps, towards 0.12 eV/Å. Atoms tagged 0 stayed where the potentials put them, and those tagged 2 moved as one body. The undoped stacks' and crystalline oxides' values were calculated beforehand in the DFT code, with the same PAW files. A threshold shift is the vacuum step of a blank, which is the same stack with a layer of HfO₂, less this stack's.", "check_against_measurements": "This method missed its check: for six elements, differences between mean shifts were 0.32 V off, where 0.25 was allowed and predicting no change gives 0.44. That supports a large change's direction, and not its size. The other quantities are unchecked. No measured shift was compared for Ga. Measured with Sc alone, in other stacks: −0.05 V for a whole film of its oxide, with fixed charge taken out (Adachi et al., ECS Transactions 11(4), 157, 2007).", "limits": "There is no silicon channel, gate metal or fixed charge, and the layer was put at the interface by hand. The potentials have no explicit long-range electrostatics. PET-MAD's energies favour large dipoles more than r²SCAN's do, so it probably exaggerates differences between layers. The slab's free faces can set its gap. The melt's height is fixed by an assumed volume for each oxide, which the added thickness mostly repeats.", "note": "This is one small glass. Its step scatters from glass to glass by 0.6 to 1.2 V, depending on the layer, so only the mean of many is a prediction. A state's shares are as the DFT code divides it among the atoms, and another division would give other shares.", "zero_of_the_shifts": "The blank only adds HfO₂ to HfO₂, which should shift nothing, yet its vacuum step lies 0.26 ± 0.05 V from that of the stack with no layer, for an unknown cause. So the zero of these shifts is unsure by about that much, and those from the blank were mostly more negative than the measured ones. This layer's mean shift is negative from the blank and positive from the stack with no layer, so the calculation doesn't show which way it moves a threshold.", "threshold_shift_of_all_cells_V": {"mean": -0.052, "standard_error": 0.061, "cells": 126, "mean_from_the_stack_with_no_layer": 0.207}, "r2SCAN": {"vacuum_step_hafnia_less_silica_eV": -1.384, "slab_gap_eV": 4.295, "highest_filled_state_shares": {"Si": 0.01, "O": 0.93, "Hf": 0.02, "Ga": 0.02, "Sc": 0.03}, "lowest_empty_state_shares": {"Si": 0.0, "O": 0.42, "Hf": 0.57, "Ga": 0.0, "Sc": 0.0}, "threshold_shift_V": -0.021, "largest_force_left_eV_per_angstrom": 0.059, "dopants": {"Ga": {"effective_coordination_number": 4.13, "oxygen_bond_angstrom": 1.862, "share_of_its_oxygens_on_Si": 0.38, "share_of_its_oxygens_on_Hf": 0.56}, "Sc": {"effective_coordination_number": 4.43, "oxygen_bond_angstrom": 2.062, "share_of_its_oxygens_on_Si": 0.59, "share_of_its_oxygens_on_Hf": 0.41}}, "Si_O_Si_bridges": 39, "oxygens_on_one_Si": 18, "O_O_bonds": 0}, "structure_from_the_learned_potentials": {"cell_angstrom": [10.5, 10.5, 28.0], "elements": "Si O Si O O Si Si O Si O O O O Si O Si O O O O Si O Si O O Si Si Si O O O O Si O O Si O O O Si O O O Si O Si O O O O O O O Si Si O O O O O O O Si Si Si O Si O O Si O O O Hf O O O Hf Hf O Hf O O O O O O O O O O Hf O O O Hf O O O Hf O O O O O Hf O O O Hf O Hf O Hf Hf O Hf O O O O O Hf Hf O Hf Hf O O O Hf O Hf Hf O O Hf O O O Hf O Hf Hf Ga O O Sc O O O O O Sc O O Sc Ga O Ga Ga O Sc O", "tags": "00001100011011111111101000011110101011010100110101001100111000000000110012211121221212212221111111212211222122122122121112221111221221122122211111111111111111111111", "positions_angstrom": [[4.75, 7.036, 8.348], [2.42, 5.132, 5.602], [0.911, 1.338, 5.867], [9.968, 1.146, 5.098], [1.537, 0.844, 19.329], [7.435, 5.702, 9.032], [4.015, 5.354, 5.98], [6.361, 6.863, 8.558], [9.177, 10.267, 5.531], [10.144, 8.219, 9.393], [0.995, 9.457, 13.243], [8.077, 5.046, 7.701], [2.432, 4.349, 10.167], [4.25, 0.873, 10.839], [7.346, 4.414, 10.03], [9.151, 7.961, 10.624], [2.988, 1.875, 11.057], [5.331, 6.044, 14.055], [4.632, 1.236, 9.284], [2.1, 8.711, 9.302], [1.294, 4.685, 9.079], [4.184, 5.686, 7.589], [3.242, 8.466, 10.43], [8.884, 2.545, 7.813], [4.571, 6.675, 5.192], [6.017, 2.934, 5.955], [1.333, 4.062, 6.196], [2.56, 9.21, 13.193], [9.731, 7.336, 12.008], [7.502, 4.186, 12.663], [3.351, 0.123, 13.186], [9.097, 10.41, 7.171], [1.19, 3.953, 13.329], [2.568, 8.235, 5.211], [4.115, 9.79, 10.65], [8.727, 3.839, 6.84], [8.241, 9.338, 10.83], [7.123, 1.002, 9.395], [7.56, 3.459, 5.75], [8.062, 6.294, 15.96], [10.188, 4.301, 6.202], [5.413, 1.247, 11.954], [1.618, 2.688, 5.361], [0.97, 7.788, 8.564], [1.412, 6.264, 8.677], [8.305, 0.444, 10.385], [4.386, 8.223, 7.288], [8.091, 1.28, 11.73], [6.209, 0.022, 7.207], [9.692, 0.727, 9.602], [0.701, 8.116, 7.029], [10.209, 9.089, 5.011], [10.323, 4.507, 9.708], [1.139, 3.25, 15.967], [6.171, 10.5, 5.577], [0.667, 1.459, 7.467], [8.322, 6.634, 10.093], [10.412, 4.267, 16.199], [4.161, 7.278, 9.821], [5.818, 1.536, 5.116], [7.659, 10.104, 5.001], [1.819, 3.884, 7.717], [4.148, 8.184, 5.665], [5.887, 1.155, 8.316], [1.2, 8.951, 5.725], [4.926, 4.071, 5.562], [9.696, 1.158, 8.057], [5.078, 9.391, 5.076], [8.731, 9.293, 13.983], [3.289, 3.479, 11.189], [1.77, 10.483, 5.737], [5.759, 2.565, 7.526], [2.0, 9.612, 17.407], [4.259, 2.446, 22.575], [0.259, 9.45, 20.986], [4.388, 0.301, 18.708], [4.542, 8.682, 16.807], [0.625, 9.412, 18.923], [6.925, 7.696, 21.472], [4.977, 3.302, 14.276], [4.262, 5.945, 22.574], [3.116, 0.697, 22.996], [7.329, 4.796, 15.766], [5.558, 7.695, 22.944], [9.564, 4.09, 18.989], [0.261, 5.948, 20.986], [5.51, 9.449, 20.988], [5.721, 9.583, 14.045], [0.306, 4.196, 22.941], [8.035, 2.446, 21.183], [8.038, 5.947, 21.181], [10.492, 6.053, 18.844], [1.374, 7.623, 19.437], [9.166, 6.452, 14.797], [3.692, 6.244, 16.1], [2.954, 1.083, 17.584], [6.915, 0.683, 19.395], [9.556, 8.176, 18.585], [8.366, 4.197, 22.994], [3.071, 5.091, 17.939], [5.507, 2.448, 20.988], [3.118, 7.697, 22.996], [6.74, 3.932, 19.243], [6.96, 7.429, 15.991], [0.256, 2.445, 20.984], [9.511, 2.445, 22.571], [3.115, 4.197, 22.999], [1.521, 5.344, 14.164], [5.557, 4.196, 22.944], [9.514, 9.446, 22.574], [1.329, 6.28, 17.25], [9.51, 5.945, 22.571], [0.309, 0.698, 22.943], [4.814, 1.128, 14.15], [1.674, 4.197, 21.47], [2.788, 9.448, 21.184], [5.297, 7.91, 15.043], [5.51, 5.946, 20.987], [3.829, 1.069, 15.858], [2.595, 3.971, 16.199], [1.591, 4.589, 19.203], [8.368, 0.698, 22.999], [4.261, 9.447, 22.573], [6.924, 0.697, 21.473], [6.434, 2.515, 17.126], [7.98, 9.553, 18.639], [2.473, 7.905, 16.337], [7.595, 10.082, 16.862], [2.785, 2.448, 21.186], [2.788, 5.946, 21.184], [5.57, 2.201, 18.899], [5.558, 0.698, 22.946], [1.674, 0.696, 21.469], [7.97, 3.969, 17.663], [8.922, 2.228, 17.268], [8.036, 9.447, 21.19], [1.676, 7.697, 21.47], [6.938, 1.341, 14.56], [8.367, 7.694, 22.998], [0.308, 7.698, 22.942], [6.924, 4.197, 21.47], [3.823, 6.884, 18.652], [4.758, 8.631, 18.804], [10.368, 2.177, 18.816], [6.439, 4.484, 14.099], [3.793, 3.016, 18.318], [0.751, 7.784, 15.276], [9.146, 4.953, 11.296], [1.108, 2.098, 17.135], [9.595, 0.326, 18.935], [3.223, 8.367, 14.489], [6.621, 8.108, 19.162], [8.746, 5.965, 17.439], [6.606, 3.005, 11.325], [2.711, 3.868, 12.7], [4.839, 3.814, 11.157], [7.476, 10.384, 13.228], [10.172, 8.29, 13.704], [2.792, 8.139, 11.944], [0.334, 5.953, 15.482], [7.542, 1.275, 16.292], [1.117, 2.729, 14.432], [3.65, 4.892, 14.528], [10.434, 4.049, 12.416]]}, "structure_after_r2SCAN": {"cell_angstrom": [10.5, 10.5, 28.0], "elements": "Si O Si O O Si Si O Si O O O O Si O Si O O O O Si O Si O O Si Si Si O O O O Si O O Si O O O Si O O O Si O Si O O O O O O O Si Si O O O O O O O Si Si Si O Si O O Si O O O Hf O O O Hf Hf O Hf O O O O O O O O O O Hf O O O Hf O O O Hf O O O O O Hf O O O Hf O Hf O Hf Hf O Hf O O O O O Hf Hf O Hf Hf O O O Hf O Hf Hf O O Hf O O O Hf O Hf Hf Ga O O Sc O O O O O Sc O O Sc Ga O Ga Ga O Sc O", "tags": "00001100011011111111101000011110101011010100110101001100111000000000110012211121221212212221111111212211222122122122121112221111221221122122211111111111111111111111", "positions_angstrom": [[4.75, 7.036, 8.348], [2.42, 5.132, 5.602], [0.911, 1.338, 5.867], [9.968, 1.146, 5.098], [1.052, 0.536, 19.174], [7.397, 5.678, 9.008], [4.015, 5.354, 5.98], [6.361, 6.863, 8.558], [9.177, 10.267, 5.531], [10.166, 8.192, 9.43], [0.777, 9.378, 13.194], [8.077, 5.046, 7.701], [2.314, 4.289, 10.191], [4.172, 0.767, 10.776], [7.26, 4.403, 10.019], [9.112, 7.911, 10.598], [2.862, 1.718, 10.912], [4.951, 5.88, 13.954], [4.609, 1.161, 9.248], [2.118, 8.729, 9.227], [1.247, 4.688, 9.057], [4.184, 5.686, 7.589], [3.195, 8.407, 10.391], [8.884, 2.545, 7.813], [4.571, 6.675, 5.192], [6.017, 2.934, 5.955], [1.333, 4.062, 6.196], [2.332, 9.085, 13.129], [9.614, 7.237, 11.989], [7.253, 4.073, 12.646], [3.136, -0.016, 13.085], [9.097, 10.41, 7.171], [0.872, 3.627, 13.196], [2.568, 8.235, 5.211], [4.134, 9.677, 10.628], [8.727, 3.839, 6.84], [8.205, 9.294, 10.763], [7.108, 1.025, 9.403], [7.56, 3.459, 5.75], [7.681, 6.043, 15.882], [10.188, 4.301, 6.202], [5.286, 1.139, 11.929], [1.618, 2.688, 5.361], [0.97, 7.788, 8.564], [1.428, 6.267, 8.691], [8.279, 0.42, 10.386], [4.386, 8.223, 7.288], [7.984, 1.194, 11.747], [6.209, 0.022, 7.207], [9.665, 0.735, 9.612], [0.701, 8.116, 7.029], [10.209, 9.089, 5.011], [10.248, 4.549, 9.623], [0.713, 2.958, 15.827], [6.171, 10.5, 5.577], [0.667, 1.459, 7.467], [8.297, 6.608, 10.032], [10.01, 3.991, 16.062], [4.126, 7.216, 9.814], [5.818, 1.536, 5.116], [7.659, 10.104, 5.001], [1.819, 3.884, 7.717], [4.148, 8.184, 5.665], [5.887, 1.155, 8.316], [1.2, 8.951, 5.725], [4.926, 4.071, 5.562], [9.696, 1.158, 8.057], [5.078, 9.391, 5.076], [8.49, 9.164, 13.906], [3.119, 3.313, 11.156], [1.77, 10.483, 5.737], [5.759, 2.565, 7.526], [1.592, 9.301, 17.285], [3.743, 2.123, 22.416], [-0.258, 9.127, 20.827], [3.898, 0.014, 18.589], [4.182, 8.416, 16.678], [0.14, 9.106, 18.751], [6.408, 7.373, 21.313], [4.65, 3.124, 14.215], [3.745, 5.622, 22.414], [2.599, 0.374, 22.837], [6.89, 4.58, 15.691], [5.042, 7.371, 22.785], [9.079, 3.774, 18.873], [-0.256, 5.625, 20.827], [4.993, 9.126, 20.829], [5.473, 9.406, 13.926], [-0.21, 3.873, 22.782], [7.518, 2.123, 21.024], [7.521, 5.623, 21.022], [10.049, 5.719, 18.68], [0.841, 7.312, 19.29], [8.782, 6.186, 14.729], [3.295, 5.903, 16.023], [2.495, 0.778, 17.426], [6.416, 0.364, 19.242], [9.081, 7.919, 18.338], [7.849, 3.873, 22.835], [2.621, 4.786, 17.788], [4.99, 2.124, 20.828], [2.601, 7.374, 22.836], [6.229, 3.639, 19.116], [6.623, 7.216, 15.908], [-0.261, 2.122, 20.824], [8.994, 2.122, 22.412], [2.598, 3.874, 22.84], [1.141, 5.042, 14.013], [5.04, 3.872, 22.784], [8.997, 9.122, 22.415], [0.902, 5.977, 17.099], [8.994, 5.622, 22.412], [-0.208, 0.374, 22.784], [4.55, 0.979, 14.096], [1.158, 3.873, 21.311], [2.271, 9.124, 21.025], [5.01, 7.766, 14.912], [4.993, 5.623, 20.828], [3.502, 0.813, 15.765], [2.171, 3.668, 16.067], [1.112, 4.259, 19.032], [7.851, 0.375, 22.839], [3.745, 9.123, 22.414], [6.408, 0.373, 21.314], [5.994, 2.236, 17.0], [7.504, 9.249, 18.464], [2.159, 7.602, 16.253], [7.069, 9.817, 16.712], [2.268, 2.124, 21.026], [2.272, 5.622, 21.025], [5.093, 1.894, 18.746], [5.041, 0.375, 22.786], [1.157, 0.372, 21.31], [7.49, 3.696, 17.562], [8.49, 1.974, 17.126], [7.52, 9.124, 21.031], [1.159, 7.373, 21.311], [6.644, 1.178, 14.452], [7.85, 7.37, 22.839], [-0.208, 7.374, 22.783], [6.407, 3.873, 21.311], [3.249, 6.704, 18.462], [4.286, 8.382, 18.686], [9.908, 1.879, 18.658], [6.076, 4.341, 13.988], [3.322, 2.707, 18.188], [0.462, 7.494, 15.116], [9.039, 4.895, 11.213], [0.659, 1.782, 16.968], [9.107, 0.033, 18.773], [2.934, 8.18, 14.41], [6.141, 7.805, 19.015], [8.322, 5.669, 17.363], [6.473, 2.907, 11.283], [2.428, 3.547, 12.651], [4.666, 3.67, 11.206], [7.225, 10.249, 13.125], [9.968, 8.206, 13.655], [2.599, 8.072, 11.844], [-0.044, 5.677, 15.327], [7.156, 1.021, 16.188], [0.721, 2.422, 14.299], [3.285, 4.658, 14.423], [10.168, 3.691, 12.207]]}, "run_times": ["melt and quench of 2 cells with the learned potential PET-MAD, 64 runs (164 atoms): 2,582 to 6,351 s each on 4 vCPUs (AMD EPYC, Intel Xeon).", "r²SCAN relaxation, 127 runs (164 atoms): 113 to 1,102 s each on 16 vCPUs (AMD EPYC, Intel Xeon).", "HSE06 single point, 4 runs (164 atoms): 692 to 893 s each on 16 vCPUs (AMD EPYC, Intel Xeon)."]}